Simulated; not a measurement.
{"formula": "RbLi2TeCl", "space_group": "I4mm", "property": "band gap", "method": {"name": "HSE06, without phonons or spin–orbit coupling, but for the values that name the coupling", "program": "dft", "known_error": "In our tests on 150 semiconductors to which it gave 1 to 4 eV, HSE06 missed the measured gap by 0.3 eV on average, and was up to about 1 eV too narrow in ionic ones."}, "notes": ["HSE06's band edges were sought on its k-mesh, at points where the ground state's bands lie at or near their edges, and where its own levels pointed to a narrower gap. So a place that symmetry doesn't fix is usually taken from those bands, and is only rough.", "The change that spin–orbit coupling makes to the gap is from HSE06 made self-consistent with it.", "In our tests on 16 gaps under 4 eV, HSE06 with the coupling was 0.2 eV narrower than measured on average, and it can be 1 eV narrower in an ionic crystal.", "Coordinates of k are in the reciprocal axes of the conventional cell."], "structure": {"cell": {"a": 4.45, "c": 13.688}, "sites": [["Rb", "2a", 0, 0, 0], ["Li", "4b", 0, 0.5, 0.2484], ["Te", "2a", 0, 0, 0.6412], ["Cl", "2a", 0, 0, 0.3423]], "relaxed_in": "r²SCAN+rVV10", "starting_structure": "a calculated one from the Alexandria database"}, "values": {"band_gap_eV": 3.05, "gap_type": "indirect", "valence_top_at": "near k = (0.55, 0, 0)", "conduction_bottom_at": "Γ", "least_direct_gap_eV": 3.23, "least_direct_gap_at": "Γ", "band_gap_with_spin_orbit_eV": 2.95, "gap_type_with_spin_orbit": "indirect, but nearly direct", "least_direct_gap_with_spin_orbit_eV": 2.98}, "ground_state": {"method": "r²SCAN+rVV10", "program": "dft", "energy_above_hull_meV_per_atom": 68, "band_gap_eV": 2.64, "band_gap_with_spin_orbit_eV": 2.55, "magnetic_order": "none"}, "run_times": {"this_property": ["HSE06 single point with band energies, 2 runs (5 atoms): 8 s (32 k-points, bands at 1 k-point) and 14 s (75 k-points, bands at 3 k-points) on 16 vCPUs (Intel Xeon).", "HSE06+SOC single point with band energies (5 atoms, 32 k-points, bands at 1 k-point): 31 s on 16 vCPUs (Intel Xeon).", "Together these used 14 vCPU-minutes."]}}